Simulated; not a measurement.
{"formula": "CaAg10Zn2", "space_group": "Fmmm", "property": "electric field gradients and quadrupole couplings", "method": {"name": "r²SCAN", "program": "dft", "known_error": "In our tests on 74 crystals, 83 quadrupole couplings of various elements lay typically 10% from the measured ones, and within 25% four times in five, though small ones can be far off."}, "notes": ["The gradients are for atoms at rest. Vzz is the tensor's principal value of largest size. A coupling is the size of eQVzz/h, for the isotope's tabulated quadrupole moment Q (Stone, IAEA, INDC(NDS)-0833, 2021). A site's number counts its element's sites in the structure's order."], "caution": "Some of these results are doubtful; see the notes after them.", "structure": {"cell": {"a": 5.332, "b": 13.354, "c": 13.307}, "sites": [["Ca", "4a", 0, 0, 0], ["Ag", "8e", 0.25, 0.25, 0], ["Ag", "16m", 0, 0.1059, 0.3878], ["Ag", "16m", 0, 0.1724, 0.1784], ["Zn", "8d", 0.25, 0, 0.25]], "relaxed_in": "r²SCAN", "starting_structure": "a calculated one from the Alexandria database"}, "values": {"sites": {"Ca": {"Vzz_1e21_V_per_m2": null}, "Ag1": {"Vzz_1e21_V_per_m2": -6.41, "asymmetry": 0.75}, "Ag2": {"Vzz_1e21_V_per_m2": -6.43, "asymmetry": 0.03}, "Ag3": {"Vzz_1e21_V_per_m2": 3.6, "asymmetry": 0.65}, "Zn": {"Vzz_1e21_V_per_m2": -3.0, "asymmetry": 0.82, "Vzz_axis": "at 40° to its shortest bond (to Zn)", "isotope": "67Zn", "quadrupole_coupling_size_MHz": 8.86, "highest_NQR_line_MHz": 2.41}}}, "ground_state": {"method": "r²SCAN", "program": "dft", "energy_above_hull_meV_per_atom": 15, "magnetic_order": "none"}, "notes_on_the_results": {"notes": ["In 10²¹ V/m², Vzz comes out as +0.11 (asymmetry 0.40) at Ca. That isn't given as a value, since it changes much with the k-points.", "At Ag1, Ag2 and Ag3, a coarser mesh of k-points may change the gradient by up to a quarter, or by 0.04 × 10²¹ V/m² where it is small.", "Where the asymmetry is near 1, Vzz's sign and axis say little."]}, "run_times": {"this_property": ["r²SCAN single point with electric field gradients, 2 runs (13 atoms): 14 s (360 k-points) and 24 s (768 k-points) on 16 vCPUs (AMD EPYC)."]}}